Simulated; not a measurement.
{"formula": "Sr8NiAg2", "space_group": "C2/m", "property": "plasma frequency and Fermi velocity", "method": {"name": "r²SCAN+rVV10", "program": "The DFT code and BoltzTraP2 26.3.1", "known_error": "In our tests on 28 metals, its plasma frequencies missed the measured ones by 13% in the median and were mostly too high, most of all in the magnets Fe and FeSn, at 1.7 and 2.6 times the measured."}, "notes": ["BoltzTraP2 interpolated the bands from 2548 irreducible k-points. The sums over the Fermi surface are at 300 K, without spin–orbit coupling. The plasma frequency is Drude's, unscreened. All electrons are taken to have one mean free path λ, which isn't calculated. Correlations that make electrons heavier are left out.", "These are the figures of the magnetic order that is given, and can change much with that order.", "The remaining notes are on the crystal's structure and ground state.", "r²SCAN+rVV10 can give a metal moments that are too large, or that the real one lacks, and can choose the wrong order."], "caution": "The crystal's structure or ground state is in some doubt; see the notes after the results.", "structure": {"cell": {"a": 14.611, "b": 7.974, "c": 8.123, "beta": 91.08}, "sites": [["Sr", "4i", 0.1985, 0, 0.1099], ["Sr", "4i", 0.2965, 0, 0.6085], ["Sr", "8j", 0.0419, 0.2477, 0.7566], ["Ni", "2a", 0, 0, 0], ["Ag", "4i", 0.0938, 0, 0.4531]], "relaxed_in": "r²SCAN+rVV10", "starting_structure": "a calculated one from the Alexandria database"}, "values": {"plasma_frequency_eV": 1.8, "rms_fermi_velocity_1e5_m_per_s": 3.07, "resistivity_times_mean_free_path_1e-16_ohm_m2": 49.6, "lowest_plasma_frequency_eV": 1.66, "highest_plasma_frequency_eV": 1.91, "resistivity_times_mean_free_path_along_best_axis_1e-16_ohm_m2": 44.2, "resistivity_times_mean_free_path_along_worst_axis_1e-16_ohm_m2": 58.0, "spin_polarisation_of_current_percent": -39}, "ground_state": {"method": "r²SCAN+rVV10", "program": "dft", "energy_above_hull_meV_per_atom": 77, "magnetic_order": "ferromagnetic", "kind_of_order_is_decided_in_this_method": false}, "notes_on_the_results": {"notes": ["The plasma frequency is 1.91 eV at 29° from [10−1], 1.83 along b and 1.66 at 3° from [101], with a root mean square of 1.80.", "The resistivity times λ is 44.2 × 10⁻¹⁶ Ω m² at 29° from [10−1], 48.7 along b and 58.0 at 3° from [101], with a harmonic mean of 49.6.", "The mean plasma frequency is 1.00 eV for the majority spin and 1.50 eV for the minority spin, which add in squares. In these sums the two spins have 0.21 and 0.35 states per eV and atom, with root-mean-square velocities of 2.77 and 3.24 × 10⁵ m/s. With one relaxation time, the current's spin polarisation is 39%, in favour of the minority spin.", "The remaining notes are on the crystal's structure and ground state.", "The magnetic order is undecided, since no order with opposed spins was tried."]}, "run_times": {"this_property": ["r²SCAN+rVV10 single point with band energies, 13 runs (11 atoms, 200 k-points, spin-polarised): from 64 s (bands at 461 k-points) to 2.0 min (bands at 637 k-points) on 16 vCPUs (AMD EPYC), summing to 22 min.", "BoltzTraP2, band interpolation and Boltzmann transport, 5 runs (11 atoms): from 3 s (14 bands, 53 irreducible k-points) to 40 s (15 bands, 2,548 irreducible k-points) on 4 vCPUs (AMD EPYC), summing to 60 s.", "Together these used 6.0 vCPU-hours."]}}